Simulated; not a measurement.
{"formula": "LaRh6Ga12", "space_group": "R-3m", "property": "Bader charges", "method": {"name": "r²SCAN, with Bader's analysis of the density", "program": "our DFT code", "known_error": "In our tests on over 100 crystals, our DFT code's and VASP's mean charges of an element differed by 0.01 e in the median, and by about 0.3 e at most, in perchlorates, where our DFT code's match a calculation with all the electrons."}, "notes": ["Sites are numbered by element in the order of the structure's list, and are given only where an element's atoms differ by 0.05 e or more.", "A Bader charge is not an oxidation state: in a salt it's usually smaller, and in an alloy it also counts how the atoms share the space.", "Our own script averages the atoms' charges, and gives any maximum of the density on a bond between two like atoms of a non-metal or metalloid to those atoms.", "Electrons between the atoms, as in an electride, count as an atom's unless the density has a maximum there."], "values": {"mean_charges_e": {"La": 1.55, "Rh": -0.92, "Ga": 0.33}, "charges_of_unlike_sites_e": {"Ga1": 0.41, "Ga2": 0.26}, "mean_basin_volumes_Å3": {"La": 24.8, "Rh": 19.2, "Ga": 14.7}}, "structure": {"cell": {"a": 11.319, "c": 8.556}, "sites": [["La", "3a", 0, 0, 0], ["Rh", "18h", 0.139, 0.861, 0.5875], ["Ga", "18g", 0.3838, 0, 0.5], ["Ga", "18h", 0.0923, 0.9077, 0.3176]], "relaxed_in": "r²SCAN", "starting_structure": "a calculated one from the Alexandria database"}, "ground_state": {"method": "r²SCAN", "program": "our DFT code", "energy_above_hull_meV_per_atom": 66, "magnetic_order": "none"}, "run_times": {"this_property": ["Our DFT code, r²SCAN single point with Bader charges (19 atoms, 7×7×7 k-mesh): 49 s on 16 vCPUs (Intel Xeon)."]}}